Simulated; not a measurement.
{"formula": "LiSr3NbO6", "space_group": "R-3c", "property": "lattice thermal conductivity", "of": {"temperature_K": 300}, "method": {"name": "the phonons' Boltzmann equation with three-phonon, four-phonon and isotope scattering, and wave-like tunnelling between branches, on forces from r²SCAN", "program": "The DFT code, phono3py 4.13 and FourPhonon 1.3, with our own scripts for the force constants", "known_error": "In our tests near 300 K, some in PBEsol, crystals that were too anharmonic for this method or had imaginary modes came out at 0.3 to 4 times the measured value."}, "notes": ["The crystal is taken as perfectly ordered, and any mixing of its elements on one kind of site, as in a solid solution, would usually lower the conductivity, and greatly if their masses differ widely.", "Wavevectors q are in the reciprocal axes of the conventional cell.", "The remaining notes are on the crystal's structure and ground state.", "In a wide-gap oxide of Ti, V, Nb, Ta, Mo or W, the gap in r²SCAN is typically 0 to 15% below the measured edge of absorption, by our tests."], "caution": "Some of these results are doubtful; see the notes after them.", "values": {"conductivity_W_per_m_K": null}, "structure": {"cell": {"a": 9.802, "c": 11.17}, "sites": [["Li", "6a", 0, 0, 0.25], ["Sr", "18e", 0.3534, 0, 0.25], ["Nb", "6b", 0, 0, 0], ["O", "36f", 0.0243, 0.1763, 0.3955]], "relaxed_in": "r²SCAN", "starting_structure": "a calculated one from the Materials Project"}, "ground_state": {"method": "r²SCAN", "program": "dft", "energy_above_hull_meV_per_atom": 0, "magnetic_order": "none"}, "notes_on_the_results": {"notes": ["The conductivity isn't settled, since at 300 K the calculated widths of its phonons are on average 29.2% of their frequencies, counting none as over 100%, and we trust this perturbation theory only up to 8%. Without four-phonon scattering, whose calculated rates are unsure once they are so high, the mean width would be 8.5%. The fitted force constants give no imaginary phonon.", "The solution itself came to 1.03 W/(m K), as a mean over directions. That and the figures below may be far off, and count as no values. In our tests, crystals that were too anharmonic mostly came out at 0.4 to 0.9 times their measured conductivities, but CuI at 4 times. The force constants were fitted to the forces in 64 randomly displaced supercells, with Born charges found by perturbation theory with r²SCAN.", "By direction, the solution came to 0.84 W/(m K) in the plane of a and b, and 1.40 along c.", "The heat capacity is 2.45 MJ/(m³ K). In displacements as large as classical thermal motion's, the cubic forces are 16% of the harmonic ones. The strongest bonds set that figure, which says little of a loosely held atom. Over all the modes, most of which carry little heat, the phonons' widths are on average 29.2% of their frequencies, and would be 8.5% without four-phonon scattering. Four-phonon collisions make 46% of the scattering of those that carry the heat.", "Half of the heat is carried by phonons below 66 cm⁻¹, and nine tenths below 538, in a spectrum that reaches 732 and whose widest gap runs from 684 to 724. Half is carried by free paths of over 1.1 nm, in modes that hold 1.1% of the heat capacity. Half is carried by phonons that are faster than 2.7 km/s, and half by those that live longer than 0.38 ps. These medians follow whichever modes still carry the heat, so more scattering can raise them.", "By frequency, in steps of 100 cm⁻¹ from zero, the shares of the heat are 53, 13, 10, 6, 4 and 10%, with 4% above 600. By branch, counted from the lowest at each wavevector, the first 6 carry 18, 28, 5, 0, 0 and 0%, and the other 60 together 47%.", "These are the 8 modes with the largest shares of the heat on this mesh of 375 wavevectors, each with its number of equivalent wavevectors, its frequency, speed and lifetime, and their joint share: branch 2 at q = (1/5, 0, 1/5), ×6, 36 cm⁻¹, 3.6 km/s, 6.9 ps, 8.0%; branch 2 at q = (1/5, 0, 0), ×6, 26 cm⁻¹, 3.3 km/s, 4.4 ps, 5.4%; branch 2 at q = (0, 1/5, 1/5), ×6, 34 cm⁻¹, 3.4 km/s, 4.8 ps, 5.2%; branch 1 at q = (1/5, 0, 0), ×6, 22 cm⁻¹, 2.7 km/s, 4.2 ps, 3.4%; branch 1 at q = (1/5, 0, 1/5), ×6, 33 cm⁻¹, 3.2 km/s, 3.4 ps, 3.3%; branch 2 at q = (0, 0, 1/5), ×2, 18 cm⁻¹, 3.0 km/s, 11 ps, 2.7%; branch 1 at q = (0, 0, 1/5), ×2, 18 cm⁻¹, 3.0 km/s, 11 ps, 2.7%; branch 3 at q = (1/5, 0, 0), ×6, 48 cm⁻¹, 5.8 km/s, 0.61 ps, 2.4%. The modes nearest Γ also stand for the longer waves that the mesh misses, so their shares, and those of the lowest frequencies, depend on the mesh. The four-phonon rates are sampled at random, so the lifetime and share of a mode that is scattered mostly that way can be far off.", "It would be 63% higher without four-phonon scattering, the same with one isotope of each element, and the same by relaxation times, which treat every collision as resisting the flow. Tunnelling between modes gives 65% of it, or 0.66 W/(m K), which is left out of the shares of the heat above. Our own correction for the longest sound waves, which phono3py's mesh samples poorly, gives 5% of the conductivity. In grains of 100 nm, whose walls scatter every phonon, it is 1.00 W/(m K), or 97% as much. That includes 0.66 W/(m K) of tunnelling, which was calculated again with the walls' scattering added to the modes' widths. Of the heat in those grains, tunnelling aside, half is carried below 99 cm⁻¹ and nine tenths below 544, and the lowest three branches carry 49%. With tunnelling, the conductivity within such a grain is 0.82 W/(m K) along a, 0.82 along b and 1.36 along c. Tunnelling isn't calculated again for the mean values without four-phonon scattering and with one isotope of each element, but is held at 0.66 W/(m K).", "By the fitted force constants, the lowest optical mode at Γ is 75 cm⁻¹, with 51% of its kinetic energy on Sr, 31% on Nb and 12% on Li; and the lowest mode of the waves that double the cell, at q = (0, 1/2, 1), is 46 cm⁻¹, with 54% of its kinetic energy on O and 42% on Sr. A mode can be low because its atoms are heavy, so these shares needn't show which atom is held most loosely.", "At 300 K its phonons are strongly damped. Heat then also shifts their frequencies, which is left out, and can change the value by a third or more.", "A separate calculation of its harmonic spectrum, by frozen waves, found no imaginary mode at its own wavevectors."]}, "run_times": {"this_property": ["Drawing of randomly displaced supercells: 2 s on 4 vCPUs (AMD EPYC).", "r²SCAN single point, 56 runs: from 6 s (110 atoms, 2 k-points) to 40 s (110 atoms, 4 k-points) on 16 vCPUs, summing to 14 min.", "r²SCAN single point, 12 runs (66 atoms, 4 k-points): 19 to 26 s each on 4 vCPUs (AMD EPYC), summing to 4.4 min.", "r²SCAN DFPT permittivity and Born charges with their ground state (22 atoms, 32 k-points, further k-points of its own for the field's response): 15 s on 16 vCPUs (AMD EPYC).", "phono3py and FourPhonon, phonon Boltzmann transport with three-phonon scattering and randomly sampled four-phonon processes, after a fit of force constants to given forces (22 atoms, 375 three-phonon q-points): 4.2 min on 16 vCPUs (AMD EPYC).", "Together these used 5.2 vCPU-hours."]}}